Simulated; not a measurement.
{"formula": "NiRh3Ir3", "space_group": "P6_3/m", "property": "Mössbauer parameters", "of": {"nucleus": "193Ir"}, "method": {"name": "r²SCAN", "program": "dft", "known_error": "These runs use the DFT code's usual PAW data, as the ground state did."}, "notes": ["The hyperfine field rests on the calculated magnetic order, leaves out its orbital and dipolar parts, which can be as large, and isn't given as a value. It has hardly been tested at this nucleus, and may be several times off.", "Spin–orbit coupling is left out, which can move the gradients at and beside Ir. In our tests it moved some heavy elements' by next to nothing, and Bi's in Bi₂Se₃ by over half.", "The gradients are those of the magnetic state, whose order, uneven filling of the orbitals or slight distortion can give a site a gradient or an asymmetry that the structure's symmetry forbids.", "The remaining notes are on the crystal's structure and ground state.", "r²SCAN can give a metal moments that are too large, or that the real one lacks, and can choose the wrong order."], "values": {"sites": {"Ir": {"isomer_shift_mm_per_s": 0.46, "quadrupole_splitting_mm_per_s": -0.12, "Vzz_1e21_V_per_m2": -0.75, "asymmetry": 0.47, "Vzz_axis": "at right angles to c", "contact_hyperfine_field_T": null}}}, "structure": {"cell": {"a": 7.107, "c": 4.347}, "sites": [["Ni", "2c", "1/3", "2/3", 0.25], ["Rh", "6h", 0.0522, 0.2415, 0.25], ["Ir", "6h", 0.483, 0.3858, 0.25]], "relaxed_in": "r²SCAN", "starting_structure": "a calculated one from the Alexandria database"}, "ground_state": {"method": "r²SCAN", "program": "dft", "energy_above_hull_meV_per_atom": 78, "magnetic_order": "ferromagnetic"}, "notes_on_the_results": {"notes": ["The parameters are for atoms at rest. Velocities are for the γ ray of 73 keV. The splitting has the sign of eQVzz, for the ground level's tabulated quadrupole moment Q of +751 mb (Stone, IAEA, INDC(NDS)-0833, 2021).", "At Ir, a coarser mesh of k-points changes the quadrupole splitting by 0.02 mm/s.", "At Ir the calculation gives a contact hyperfine field of −19.9 T, counted as positive along the crystal's net spin moment.", "By Löwdin's projections in the DFT code, Ir's d orbitals hold 7.86 electrons, and dxy + dx²−y² − (dxz + dyz)/2 − dz² is −0.02, with z along the axis of Vzz. These counts move charge from anions to cations, so they compare only between sites with like neighbours, and to about 0.03 electron. A positive imbalance makes Vzz more positive, but uneven p orbitals, which aren't counted, often outweigh it.", "The isomer shift is against Ir metal, from the density at the nucleus by a straight line that is fitted to the measured shifts of 7 sites. So few sites make the known error itself unsure, and five of them are complex ions, which we calculated in salts of our own choice."]}, "run_times": {"this_property": ["r²SCAN single point with electric field gradients (14 atoms, 1,215 k-points, spin-polarised): 2.3 min on 16 vCPUs (Intel Xeon).", "r²SCAN single point with electric field gradients on a coarser k-mesh as a check (14 atoms, 588 k-points, spin-polarised): 72 s on 16 vCPUs (Intel Xeon).", "r²SCAN single point (14 atoms, 576 k-points, spin-polarised): 75 s on 16 vCPUs (Intel Xeon).", "Together these used 75 vCPU-minutes."]}}